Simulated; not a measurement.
{"formula": "Sr3Ga2Si3", "space_group": "Cmcm", "property": "band gap", "method": {"name": "HSE06, without phonons or spin–orbit coupling", "program": "dft", "known_error": "In our tests HSE06 closed several narrow gaps, of up to 0.3 eV, and an optical one of 0.75 eV. A zero can also be false where the real crystal has a lower symmetry."}, "structure": {"cell": {"a": 4.265, "b": 11.764, "c": 15.948}, "sites": [["Sr", "4c", 0, 0.0297, 0.25], ["Sr", "8f", 0, 0.339, 0.0941], ["Ga", "8f", 0, 0.3715, 0.6178], ["Si", "4c", 0, 0.7456, 0.25], ["Si", "8f", 0, 0.0682, 0.053]], "relaxed_in": "r²SCAN", "starting_structure": "a calculated one from the Alexandria database"}, "values": {"band_gap_eV": 0.0}, "ground_state": {"method": "r²SCAN", "program": "dft", "energy_above_hull_meV_per_atom": 91, "band_gap_eV": 0.0, "magnetic_order": "none"}, "run_times": {"this_property": ["HSE06 single point with band energies (16 atoms, 54 k-points, bands at 12 k-points): 53 s on 32 vCPUs (Intel Xeon)."]}}